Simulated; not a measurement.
{"formula": "Cr2PdC", "space_group": "R3m", "property": "magnetic moments under pressure", "method": {"name": "r²SCAN, from cells of slightly less and more volume with the shape and atoms relaxed, at 0 K", "program": "dft", "known_error": "In our tests of r²SCAN on three strongly magnetic metals, the net moment's fall with pressure was within 12% of the measured one in two of them, but three times too small in YFe₂, and in 29 crystals whose d ln m/d ln V was 1 or more, another meta-GGA found no magnetic order in half, and typically differed by a factor of two in the rest."}, "notes": ["r²SCAN can give V, Cr or Mn moments that are too large, or that the real metal lacks, and may then make it far too soft. In one test, on ten metals in which a third or more of the atoms were of those elements and had at least 1 μB, three bulk moduli were 24 to 43% below the measured ones, and the rest within 18%.", "The remaining notes are on the crystal's structure and ground state.", "r²SCAN puts the magnetic metals Cr, Fe and Co too low in energy beside many of their compounds, so one that has been made can seem unstable, most of all where that element is among its competing phases.", "r²SCAN can give a metal moments that are too large, or that the real one lacks, and can choose the wrong order."], "values": {"log_moment_slope_with_log_volume": 1.25, "hydrostatic_bulk_modulus_GPa": 155}, "structure": {"cell": {"a": 2.952, "c": 19.051}, "sites": [["Cr", "3a", 0, 0, 0], ["Cr", "3a", 0, 0, 0.2227], ["Pd", "3a", 0, 0, 0.4436], ["C", "3a", 0, 0, 0.6114]], "relaxed_in": "r²SCAN", "starting_structure": "a calculated one from the Alexandria database"}, "ground_state": {"method": "r²SCAN", "program": "dft", "energy_above_hull_meV_per_atom": 86, "magnetic_order": "ferrimagnetic"}, "notes_on_the_results": {"notes": ["With 2% less and more volume (steps of 0.02 in ln V), and the shape and atoms relaxed, in the same magnetic order, the pressure changes by +3.22 and −2.96 GPa, which is a bulk modulus of 155 GPa. Each 1% of volume changes a by 0.36% and c by 0.28%.", "The integral of the spin density's size, which is 1.38 μB per atom, changes by −2.60% when squeezed and by +2.40% when stretched, so d ln m/d ln V is 1.25. The net moment changes by +0.005 and −0.004 μB per formula unit."]}, "run_times": {"this_property": ["r²SCAN relaxation in a fixed cell, 5 runs (4 atoms, 5,324 k-points, spin-polarised): from 28 s (1 step) to 37 s (3 steps) on 16 vCPUs (Intel Xeon), summing to 2.9 min."]}}